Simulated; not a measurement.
{"formula": "AgBiCr2O8", "space_group": "I-4", "property": "electric field gradients and quadrupole couplings", "method": {"name": "r²SCAN", "program": "dft", "known_error": "In our tests on 74 crystals, 83 quadrupole couplings of various elements lay typically 10% from the measured ones, and within 25% four times in five, though small ones can be far off."}, "notes": ["The gradients are for atoms at rest. Vzz is the tensor's principal value of largest size. A coupling is the size of eQVzz/h, for the isotope's tabulated quadrupole moment Q (Stone, IAEA, INDC(NDS)-0833, 2021, and for Bi arXiv:2503.19488). A site's number counts its element's sites in the structure's order. The gradients are calculated with harder PAW data than usual, which can change the gradients at elements other than Bi by about a tenth.", "Spin–orbit coupling is left out, which can move the gradients at and beside Bi. In our tests it moved some heavy elements' by next to nothing, and Bi's in Bi₂Se₃ by over half.", "The remaining notes are on the crystal's structure and ground state.", "The gap in r²SCAN is typically 20 to 30% too narrow, by our tests.", "With spin–orbit coupling a gap in r²SCAN is usually too narrow, so it needn't be nearer the real one than the gap without."], "caution": "Some of these results are doubtful; see the notes after them.", "structure": {"cell": {"a": 5.068, "c": 11.632}, "sites": [["Ag", "2a", 0, 0, 0], ["Bi", "2c", 0, 0.5, 0.25], ["Cr", "2b", 0, 0, 0.5], ["Cr", "2d", 0, 0.5, 0.75], ["O", "8g", 0.1232, 0.2399, 0.4202], ["O", "8g", 0.1296, 0.7436, 0.8258]], "relaxed_in": "r²SCAN", "starting_structure": "a measured one from the Crystallography Open Database"}, "values": {"sites": {"Ag": {"Vzz_1e21_V_per_m2": -1.44, "asymmetry": 0.0}, "Bi": {"Vzz_1e21_V_per_m2": 0.05, "asymmetry": 0.0, "Vzz_axis": "along c", "isotope": "209Bi", "quadrupole_coupling_size_MHz": 0.506, "highest_NQR_line_MHz": 0.084}, "Cr1": {"Vzz_1e21_V_per_m2": 0.88, "asymmetry": 0.0, "isotope": "53Cr", "quadrupole_coupling_size_MHz": 3.18, "highest_NQR_line_MHz": 1.59}, "Cr2": {"Vzz_1e21_V_per_m2": 4.29, "asymmetry": 0.0, "isotope": "53Cr", "quadrupole_coupling_size_MHz": 15.6, "highest_NQR_line_MHz": 7.78}, "O1": {"Vzz_1e21_V_per_m2": 4.48, "asymmetry": 0.84, "isotope": "17O", "quadrupole_coupling_size_MHz": 2.77, "highest_NQR_line_MHz": 0.752}, "O2": {"Vzz_1e21_V_per_m2": 3.97, "asymmetry": 0.95, "isotope": "17O", "quadrupole_coupling_size_MHz": 2.46, "highest_NQR_line_MHz": 0.655}}}, "ground_state": {"method": "r²SCAN", "program": "dft", "energy_above_hull_meV_per_atom": 0, "magnetic_order": "none"}, "notes_on_the_results": {"notes": ["By Löwdin's projections, Bi's p orbital along the axis of Vzz holds 0.48 electrons, and the two across it 0.47 each on average. These counts move charge from anions to cations, so they compare only between sites with like neighbours, and to about 0.03 electron. So small an imbalance says little about the gradient.", "Where the asymmetry is near 1, Vzz's sign and axis say little."]}, "run_times": {"this_property": ["r²SCAN single point with electric field gradients (12 atoms, 256 k-points, 800 eV cutoff): 20 s on 4 vCPUs (AMD EPYC).", "r²SCAN single point (12 atoms, 256 k-points): 11 s on 4 vCPUs (AMD EPYC).", "Together these used 2.1 vCPU-minutes."]}}